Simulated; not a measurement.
{"formula": "Sr8RhSi2O14", "space_group": "C2", "property": "lattice thermal conductivity", "of": {"temperature_K": 600}, "method": {"name": "the phonons' Boltzmann equation with three-phonon, four-phonon and isotope scattering but none by spins, and wave-like tunnelling between branches, on forces from r²SCAN", "program": "The DFT code, phono3py 4.13 and FourPhonon 1.3, with our own scripts for the force constants", "known_error": "In our tests near 300 K, some in PBEsol, crystals that were too anharmonic for this method or had imaginary modes came out at 0.3 to 4 times the measured value."}, "notes": ["The crystal is taken as perfectly ordered, and any mixing of its elements on one kind of site, as in a solid solution, would usually lower the conductivity, and greatly if their masses differ widely.", "An element's sites are numbered in the order in which the structure lists them.", "Wavevectors q are in the reciprocal axes of the conventional cell.", "The remaining notes are on the crystal's structure and ground state.", "r²SCAN can choose the wrong magnetic order, or give one to a crystal that really has none."], "caution": "Some of these results are doubtful; see the notes after them.", "structure": {"cell": {"a": 18.877, "b": 5.698, "c": 7.205, "beta": 110.23}, "sites": [["Sr", "4c", 0.0236, 0, 0.7987], ["Sr", "4c", 0.0908, 0.4817, 0.4563], ["Sr", "4c", 0.1654, 0.4992, 0.9897], ["Sr", "4c", 0.1849, 0.9949, 0.2896], ["Rh", "2a", 0, 0.501, 0], ["Si", "4c", 0.1737, 0.9726, 0.7063], ["O", "4c", 0.0386, 0.5042, 0.7549], ["O", "4c", 0.0775, 0.2596, 0.1345], ["O", "4c", 0.0773, 0.7383, 0.1336], ["O", "4c", 0.0908, 0.0212, 0.5383], ["O", "4c", 0.1742, 0.0292, 0.9283], ["O", "4c", 0.1965, 0.697, 0.6997], ["O", "4c", 0.2364, 0.1366, 0.6587]], "relaxed_in": "r²SCAN", "starting_structure": "a guess, made by putting other elements into another crystal's structure, and relaxing or resizing it with learned potentials"}, "values": {"conductivity_W_per_m_K": null}, "ground_state": {"method": "r²SCAN", "program": "dft", "energy_above_hull_meV_per_atom": 1, "magnetic_order": "antiferromagnetic"}, "notes_on_the_results": {"notes": ["Those differ slightly, which adds to the error of any difference between the runs, and can by itself fail a check.", "The conductivity isn't settled, since at 600 K the calculated widths of its phonons are on average 13.8% of their frequencies, and we trust this perturbation theory only up to 8%. Without four-phonon scattering, whose calculated rates are unsure once they are so high, the mean width would be 8.1%. The fitted force constants give no imaginary phonon.", "The solution itself came to 0.84 W/(m K), as a mean over directions. That and the figures below may be far off, and count as no values. In our tests, crystals that were too anharmonic mostly came out at 0.4 to 0.9 times their measured conductivities, but CuI at 4 times. The force constants were fitted to the forces in 70 randomly displaced supercells, with Born charges found by perturbation theory with PBEsol+U, on the crystal as relaxed in that, with a U of 3.5 eV on Rh.", "By direction, the solution came to 0.86 W/(m K) along a, 0.87 along b and 0.78 along c.", "The forces are those of the antiferromagnetic state that was calculated, at 0 K. Its spins then have less symmetry than the crystal, so the fit averages the force constants over their domains, and misses the harmonic forces by 1.5%. Heat that the spins carry is left out, and so is their scattering of phonons. That scattering would lower the lattice's part, above all where the spins are disordered. In our test at 300 K, MnF₂, MnO and MnTe, and NiO and Fe₂O₃ with a U, came out at 0.7 to 1.4 times their measured conductivities, but Cr₂O₃ at 3.4 times.", "The heat capacity is 2.65 MJ/(m³ K). In displacements as large as classical thermal motion's, the cubic forces are 22% of the harmonic ones. The strongest bonds set that figure, which says little of a loosely held atom. Over all the modes, most of which carry little heat, the phonons' widths are on average 13.8% of their frequencies, and would be 8.1% without four-phonon scattering. Four-phonon collisions make 34% of the scattering of those that carry the heat.", "Half of the heat is carried by phonons below 61 cm⁻¹, and nine tenths below 552, in a spectrum that reaches 968 and whose widest gap runs from 641 to 836. Half is carried by free paths of over 0.87 nm, in modes that hold 0.94% of the heat capacity. Half is carried by phonons that are faster than 2.3 km/s, and half by those that live longer than 0.44 ps. These medians follow whichever modes still carry the heat, so more scattering can raise them.", "By frequency, in steps of 100 cm⁻¹ from zero, the shares of the heat are 59, 12, 5, 5, 5 and 11%, with 5% above 600. By branch, counted from the lowest at each wavevector, the first 6 carry 9, 32, 10, 2, 1 and 1%, and the other 69 together 44%.", "These are the 8 modes with the largest shares of the heat on this mesh of 210 wavevectors, each with its number of equivalent wavevectors, its frequency, speed and lifetime, and their joint share: branch 2 at q = (1/3, 0, 0), ×2, 21 cm⁻¹, 3.2 km/s, 11 ps, 7.6%; branch 2 at q = (0, 1/7, 0), ×2, 27 cm⁻¹, 3.0 km/s, 4.8 ps, 4.5%; branch 3 at q = (1/3, 0, 0), ×2, 36 cm⁻¹, 5.3 km/s, 2.2 ps, 4.1%; branch 2 at q = (1/3, 1/7, 0), ×4, 31 cm⁻¹, 2.7 km/s, 2.5 ps, 2.9%; branch 3 at q = (0, 1/7, 0), ×2, 45 cm⁻¹, 5.0 km/s, 0.97 ps, 2.5%; branch 2 at q = (1/3, 0, −1/5), ×2, 27 cm⁻¹, 2.8 km/s, 2.8 ps, 2.4%; branch 2 at q = (1/3, 1/7, −1/5), ×4, 38 cm⁻¹, 2.7 km/s, 1.8 ps, 2.3%; branch 2 at q = (0, 0, 1/5), ×2, 28 cm⁻¹, 2.9 km/s, 2.2 ps, 1.9%. The modes nearest Γ also stand for the longer waves that the mesh misses, so their shares, and those of the lowest frequencies, depend on the mesh. The four-phonon rates are sampled at random, so the lifetime and share of a mode that is scattered mostly that way can be far off.", "It would be 18% higher without four-phonon scattering, the same with one isotope of each element, and the same by relaxation times, which treat every collision as resisting the flow. Tunnelling between modes gives 75% of it, or 0.63 W/(m K), which is left out of the shares of the heat above. Our own correction for the longest sound waves, which phono3py's mesh samples poorly, gives 3% of the conductivity. In grains of 100 nm, whose walls scatter every phonon, it is 0.83 W/(m K), or 99% as much. That includes 0.63 W/(m K) of tunnelling, which was calculated again with the walls' scattering added to the modes' widths. Of the heat in those grains, tunnelling aside, half is carried below 69 cm⁻¹ and nine tenths below 556, and the lowest three branches carry 49%. With tunnelling, the conductivity within such a grain is 0.84 W/(m K) along a, 0.86 along b and 0.77 along c. Tunnelling isn't calculated again for the mean values without four-phonon scattering and with one isotope of each element, but is held at 0.63 W/(m K).", "By the fitted force constants, the lowest optical mode at Γ is 47 cm⁻¹, with 46% of its kinetic energy on Sr (26% on Sr2 and 14% on Sr1) and 46% on O (26% on O7); and the lowest mode of the waves that double the cell, at the zone-boundary point q = (1, 0, 0), is 21 cm⁻¹, with 51% of its kinetic energy on Sr (21% on Sr1 and 17% on Sr2) and 36% on O (17% on O7). Under 40 cm⁻¹ the fit can be off by tens of cm⁻¹, and can hide a weak instability. A mode can be low because its atoms are heavy, so these shares needn't show which atom is held most loosely.", "At 600 K its phonons are strongly damped. Heat then also shifts their frequencies, which is left out, and can change the value by a third or more.", "In its harmonic spectrum, by frozen waves, a mode at Γ or on the zone's boundary is too soft, beside the calculation's noise, to be sure of its frequency or that it's real.", "The remaining notes are on the crystal's structure and ground state.", "Without a U, the gap in r²SCAN of a compound with moments on an open d shell can be several times too narrow.", "The ground state leaves out spin–orbit coupling, which is strong on Rh, and can change or remove the moments, and with them the order and any gap."]}, "run_times": {"this_property": ["Drawing of randomly displaced supercells: 10 s on 4 vCPUs (AMD EPYC).", "r²SCAN single point, 73 runs (spin-polarised): from 45 s (150 atoms, 3 k-points) to 18 min (250 atoms, 4 k-points) on 16 vCPUs, summing to 5.7 h.", "r²SCAN single point (200 atoms, 4 k-points, spin-polarised): 33 min on 16 vCPUs (Intel Xeon).", "PBEsol+U single point, 3 runs (50 atoms, spin-polarised): from 39 s (18 k-points) to 85 s (64 k-points) on 16 vCPUs (AMD EPYC), summing to 2.8 min.", "PBEsol+U search for the lowest filling of the orbitals (50 atoms, 6 k-points, spin-polarised, light settings): 4.9 min on 4 vCPUs (AMD EPYC).", "PBEsol+U relaxation (50 atoms, 36 k-points, spin-polarised, 6 steps): 1.9 min on 16 vCPUs (AMD EPYC).", "PBEsol+U single point with band energies, 2 runs (50 atoms, 64 k-points, spin-polarised): 3.6 min (bands at 60 k-points) and 6.0 min (bands at 110 k-points) on 16 vCPUs (AMD EPYC).", "PBEsol+U DFPT permittivity and Born charges with their ground state (50 atoms, 36 k-points, further k-points of its own for the field's response, spin-polarised): 9.9 min on 16 vCPUs (Intel Xeon).", "phono3py and FourPhonon, phonon Boltzmann transport with three-phonon scattering and randomly sampled four-phonon processes, after a fit of force constants to given forces (25 atoms, 210 three-phonon q-points): 18 min on 16 vCPUs (AMD EPYC).", "Together these used 112 vCPU-hours."]}}